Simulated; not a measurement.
{"formula": "CaAl2Se2S2", "space_group": "Cccm", "property": "electric field gradients and quadrupole couplings", "method": {"name": "r²SCAN", "program": "dft", "known_error": "In our tests on 74 crystals, 83 quadrupole couplings of various elements lay typically 10% from the measured ones, and within 25% four times in five, though small ones can be far off."}, "notes": ["The gradients are for atoms at rest. Vzz is the tensor's principal value of largest size. A coupling is the size of eQVzz/h, for the isotope's tabulated quadrupole moment Q (Stone, IAEA, INDC(NDS)-0833, 2021).", "The remaining notes are on the crystal's structure and ground state.", "The gap in r²SCAN is typically 20 to 30% too narrow, by our tests."], "caution": "Some of these results are doubtful; see the notes after them.", "structure": {"cell": {"a": 6.097, "b": 10.327, "c": 10.559}, "sites": [["Ca", "4a", 0, 0, 0.25], ["Al", "8l", 0.0075, 0.2639, 0], ["Se", "8k", 0.25, 0.25, 0.3289], ["S", "8l", 0.227, 0.0849, 0]], "relaxed_in": "r²SCAN", "starting_structure": "a calculated one, made by putting other elements into a structure from the Materials Project or the Crystallography Open Database and relaxing it with the learned potential PET-OMat"}, "values": {"sites": {"Ca": {"Vzz_1e21_V_per_m2": 1.16, "asymmetry": 0.41, "isotope": "43Ca", "quadrupole_coupling_size_MHz": 1.15, "highest_NQR_line_MHz": 0.242}, "Al": {"Vzz_1e21_V_per_m2": -1.26, "asymmetry": 0.26, "Vzz_axis": "at 25° to its shortest bond (to S)", "isotope": "27Al", "quadrupole_coupling_size_MHz": 4.47, "highest_NQR_line_MHz": 1.32}, "Se": {"Vzz_1e21_V_per_m2": -10.8, "asymmetry": 0.7}, "S": {"Vzz_1e21_V_per_m2": -4.31, "asymmetry": 0.89, "isotope": "33S", "quadrupole_coupling_size_MHz": 7.23, "highest_NQR_line_MHz": 4.06}}}, "ground_state": {"method": "r²SCAN", "program": "dft", "energy_above_hull_meV_per_atom": 15, "magnetic_order": "none"}, "notes_on_the_results": {"notes": ["By Löwdin's projections, Al's p orbital along the axis of Vzz holds 0.55 electrons, and the two across it 0.54 each on average. These counts move charge from anions to cations, so they compare only between sites with like neighbours, and to about 0.03 electron. In our tests an imbalance of under 0.2 electron followed the gradient poorly.", "Where the asymmetry is near 1, Vzz's sign and axis say little."]}, "run_times": {"this_property": ["r²SCAN single point with electric field gradients (14 atoms, 120 k-points): 15 s on 4 vCPUs (AMD EPYC).", "r²SCAN single point (14 atoms, 120 k-points): 24 s on 4 vCPUs (AMD EPYC).", "Together these used 2.6 vCPU-minutes."]}}